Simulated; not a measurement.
{"formula": "Ca4Ta2O9", "space_group": "P6_3/m", "property": "orbital make-up of the electronic states", "method": {"name": "r²SCAN, with Löwdin's projections of the states", "program": "our DFT code", "known_error": "In our tests on 61 crystals, our DFT code and VASP agreed within 0.05 eV on a centre and 1 point on a share nine times in ten, but another choice of orbitals often changes a share by 10 to 60% of itself, and typically moves a centre by 0.1 eV, or by 0.3 for an early metal's d and 0.7 for a metal's p."}, "notes": ["Our DFT code projects the states on free atoms' orbitals, made orthogonal by Löwdin's method, and our own script averages over energy, so counts and shares are approximate.", "A shell's centre is the mean energy of the middle 80% of its filled states, over all its element's atoms, and its marks are the means around their 10% and 90% points. Its count includes its share of the bonds, so a formally empty shell has one too.", "What a shell has below the lowest energy that is counted, as in the 2s bands of N, O and F, is left out, so its count can be short.", "Energies are from the valence-band top, and states are counted down to −12 eV. A shell may have gaps between its marks, so its centre is a mean and needn't be a level. Weight in a distant band can pull a mark far out, and the centre too.", "The shares of the highest filled and the lowest empty state are means over any states that are degenerate with them. Those within 0.3 eV can differ, since a flatter band nearby can outweigh that state.", "The rest of the states lies in shells that aren't named, such as most elements' outer s, or in no orbital, as between the atoms. Most metals' empty p shells aren't projected on, so their neighbours' counts and shares take in part of that weight.", "The empty d shell of Ca is projected on for the shares, and not for the counts.", "The d shell of Ca is wide enough to take in part of the neighbours' states, so its weight in the filled states can be too high.", "These states are calculated without spin–orbit coupling, which would split Ta 5d.", "The remaining notes are on the crystal's structure and ground state.", "In a wide-gap oxide of Ti, V, Nb, Ta, Mo or W, the gap in r²SCAN is typically 0 to 15% below the measured edge of absorption, by our tests."], "caution": "The crystal's structure or ground state is in some doubt; see the notes after the results.", "values": {"filled_shells": {"Ta 5d": {"electrons_per_atom": 2.4, "centre_eV": -2.94, "lower_mark_eV": -3.7, "upper_mark_eV": -1.8}, "O 2p": {"electrons_per_atom": 5.1, "centre_eV": -1.56, "lower_mark_eV": -3.4, "upper_mark_eV": -0.2}}, "shares_within_0.3_eV_of_the_valence_band_top_percent": {"O 2p": 95, "Ca 3d": 3, "the rest": 2}, "shares_within_0.3_eV_of_the_conduction_band_bottom_percent": {"Ta 5d": 59, "O 2p": 24, "Ca 3d": 7, "the rest": 9}, "shares_of_the_highest_filled_state_percent": {"O 2p": 96, "Ca 3d": 2, "the rest": 2}, "shares_of_the_lowest_empty_state_percent": {"Ta 5d": 53, "O 2p": 19, "Ca 3d": 5, "the rest": 23}}, "structure": {"cell": {"a": 5.655, "c": 15.022}, "sites": [["Ca", "2a", 0, 0, 0.25], ["Ca", "2b", 0, 0, 0], ["Ca", "4f", "1/3", "2/3", 0.1424], ["Ta", "4f", "1/3", "2/3", 0.6499], ["O", "6h", 0.428, 0.0329, 0.25], ["O", "12i", 0.057, 0.3437, 0.598]], "relaxed_in": "r²SCAN", "starting_structure": "a calculated one from the Alexandria database"}, "ground_state": {"method": "r²SCAN", "program": "our DFT code", "energy_above_hull_meV_per_atom": 34, "magnetic_order": "none"}, "notes_on_the_results": {"notes": ["The remaining notes are on the crystal's structure and ground state.", "The crystal's relaxation began in space group P-3 with 30 atoms in the primitive cell, and ended within 0.03 Å of the higher symmetry of space group P6_3/m.", "The crystal lies 34 meV per atom above another structure of this formula, one from the Materials Project in space group P2_1/c."]}, "run_times": {"this_property": ["Our DFT code, r²SCAN single point with density of states, 2 runs (30 atoms, 75 k-points, 576-point k-mesh for the density of states): 57 s each on 16 vCPUs (AMD EPYC).", "Of these, the runs added for the analysis of the shells (methods run: r²SCAN) used 15 vCPU-minutes.", "Of these, the runs added for the analysis of the band edges (methods run: r²SCAN) used 15 vCPU-minutes.", "A calculation may also rest on runs that weren't added for it."]}}